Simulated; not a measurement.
{"conductor": "Mo (bcc)", "boundary": "Σ13 (431)[-111] symmetric tilt boundary", "disorientation_deg": 27.8, "guest": "Ag", "series": ["The resistance that guests add to the Σ13 (431)[-111] symmetric tilt boundary of Mo (bcc)", "The resistance that Ag adds to conductors' grain boundaries"], "method": "Landauer transmission at zero bias between two semi-infinite perfect crystals, from plane-wave PAW DFT in our DFT code, in r²SCAN, PBEsol and LAK (the meta-GGA of Lebeda, Aschebrock and Kümmel), all on one structure. The junction's potential comes from a slab of 78 atoms, with about 15 Å or more of each crystal, k-points that span 38 Å or more, a Gaussian smearing of 0.1 eV and no search for lower electronic states. Each crystal's potential comes from a bulk run of its own. The plane waves fade out smoothly around 450 eV in r²SCAN, 330 eV in PBEsol and 570 eV in LAK. The conductance per area, G, is averaged over the electrons' energies at 300 K, with the atoms at rest, and is summed over 1,020 inequivalent k-points in r²SCAN, which the program refined. With G₁ and G₂ the perfect crystals' ballistic conductances, the specific resistance is 1/G − (1/G₁ + 1/G₂)/2, a formula that takes the arriving electrons' directions to be randomised. 1 fΩ m² is 10⁻¹⁵ Ω m². Those sizes and methods are of the cell with 3.95 guests per nm². The clean boundary has the same cutoffs, in its own repeat.", "structure_found_by": "The clean boundary is flat, ordered and at 0 K. 2,399 trials on interatomic potentials, ranked by the learned potential PET-MAD, proposed its forms. r²SCAN relaxed the best in a periodic bicrystal, whose boundaries are about 13 Å apart, and this is the lowest that ended soundly, or the simplest that ties with it. It was then set between two perfect crystals at r²SCAN's lattice, which were held at the offset of that bicrystal's grains, and r²SCAN relaxed the 19 Å between them again, in a slab with about 7 Å or more of each. At 0.99 guests per nm², a learned potential proposed the guest's sites, r²SCAN relaxed 6 of them, and the lowest sound one was taken. Each denser cell starts from that site in a smaller repeat, with no new search, so it needn't be the lowest form at its coverage, and whether it would form wasn't calculated. Every cell was relaxed as a bicrystal with guests at one of its two boundaries, whose grains could part and slide, and then between perfect crystals as the clean one was. The guests are an ordered array, and not a random one. The dilute guest had no moment over 0.1 μB, so no cell has spin.", "tests": "On 15 ordered grain boundaries in 11 conductors, 25 Å of each crystal in the slab changed the resistance by at most 0.5%. Relaxing a region about 10 Å thicker around each of those boundaries changed its resistance by at most 2%. As a second code, SIESTA with TBtrans repeated 200 of our smaller ordered boundaries in PBEsol, on the same structures and by the same formula. Of those, 95 had a guest, and 183 were drawn at random. It gave no result on 2 more. Our DFT code's whole resistance differed from SIESTA's by a median 1.3%, and by at most 20%. In seven null tests, in which the guest was the host's own atom in a shaken supercell, the resistance came within 1.5% of the clean boundary's, and our margin for a real change is twice that. Without the refined run, what the guests add in the main method moved by a median 0.2% of the clean boundary's resistance, and by at most 3%, in 51 cells of 19 cases. A null test at copper's coherent twin was then 3.6% off, so without that run the margin is 7% at a boundary that reflects under a tenth.", "lab_check": "We found no usable measurement of what a known amount of an impurity adds to a boundary's resistance. On elemental metals' clean boundaries this method missed its lab check, as in earlier studies, since real polycrystals resisted up to several times as much.", "the_dilute_site": {"about": "In r²SCAN, PBEsol and RPBE, on r²SCAN's structures, scaled to each method's lattice, at a fixed length and at 0 K. A negative energy favours the boundary over the guest's lowest site in the bulk. In 20 tests, twice the area moved such an energy by about 0.04 eV on average (3 to 6% of the mean size), and by 0.2 eV at most. The lab check above isn't of these energies.", "sort": "in place of Mo", "distance_from_the_boundary's_plane_A": 0.65, "segregation_energy_eV": {"r²SCAN": -0.73, "PBEsol": -0.68, "RPBE": -0.73}}, "by_coverage": [{"guests_per_nm2": 0.99, "guests'_spacing_along_their_rows_and_between_those_A": [10.3, 9.8], "doubts": ["Some of these results are doubtful; see the notes after them."], "results": {"r²SCAN": {"specific_resistance_fOhm_m2": 0.847, "conductance_per_fOhm_m2": 0.5918, "perfect_crystal's_ballistic_conductance_per_fOhm_m2": 1.19, "percent_of_channels_reflected": 50.1, "program's_estimate_of_the_k_sum's_error_in_the_conductance_percent": 0.8}, "PBEsol": {"specific_resistance_fOhm_m2": 0.815, "conductance_per_fOhm_m2": 0.6138, "perfect_crystal's_ballistic_conductance_per_fOhm_m2": 1.23, "percent_of_channels_reflected": 50.0, "program's_estimate_of_the_k_sum's_error_in_the_conductance_percent": 0.8}, "LAK": {"specific_resistance_fOhm_m2": 0.892, "conductance_per_fOhm_m2": 0.5654, "perfect_crystal's_ballistic_conductance_per_fOhm_m2": 1.14, "percent_of_channels_reflected": 50.4, "program's_estimate_of_the_k_sum's_error_in_the_conductance_percent": 0.8}}, "clean_boundary's_specific_resistance_fOhm_m2": {"r²SCAN": 0.811, "PBEsol": 0.771, "LAK": 0.863}, "added_resistance_fOhm_m2": {"r²SCAN": 0.036, "PBEsol": 0.044, "LAK": 0.029}, "added_as_percent_of_the_clean": {"r²SCAN": 4, "PBEsol": 6, "LAK": 3}, "agreement": "All 3 methods with a value have it raise the resistance, by 3% to 6%.", "in_r²SCAN": {"guest's_neighbours_within_1.25_times_its_shortest_bonds_A": {"Mo": [2.75, 2.82, 2.85, 2.86, 2.87, 2.97, 3.0, 3.04, 3.12, 3.14, 3.31, 3.32, 3.42, 3.43]}, "widening_over_the_clean_boundary_A": 0.01, "grains'_slide_from_the_start_A": 0.02, "largest_change_in_a_distance_under_3.5_A_from_the_start_A": 0.02, "guest's_Bader_charge_e": -0.46}, "notes_on_the_results": {"doubts": ["In r²SCAN and PBEsol and LAK this cell or the clean one lacks the second, refined self-consistent run, so their difference is less sure.", "In the transmission's longer slab r²SCAN leaves a force of 0.12 eV/Å on a relaxed atom."]}}, {"guests_per_nm2": 3.95, "guests'_spacing_along_their_rows_and_between_those_A": [2.7, 9.3], "doubts": ["Some of these results are doubtful; see the notes after them."], "results": {"r²SCAN": {"specific_resistance_fOhm_m2": 0.926, "conductance_per_fOhm_m2": 0.5646, "perfect_crystal's_ballistic_conductance_per_fOhm_m2": 1.18, "percent_of_channels_reflected": 52.3, "program's_estimate_of_the_k_sum's_error_in_the_conductance_percent": 0.7}, "PBEsol": {"specific_resistance_fOhm_m2": 0.89, "conductance_per_fOhm_m2": 0.5861, "perfect_crystal's_ballistic_conductance_per_fOhm_m2": 1.23, "percent_of_channels_reflected": 52.2, "program's_estimate_of_the_k_sum's_error_in_the_conductance_percent": 0.7}, "LAK": {"specific_resistance_fOhm_m2": 0.973, "conductance_per_fOhm_m2": 0.5397, "perfect_crystal's_ballistic_conductance_per_fOhm_m2": 1.14, "percent_of_channels_reflected": 52.5, "program's_estimate_of_the_k_sum's_error_in_the_conductance_percent": 0.7}}, "clean_boundary's_specific_resistance_fOhm_m2": {"r²SCAN": 0.811, "PBEsol": 0.771, "LAK": 0.863}, "added_resistance_fOhm_m2": {"r²SCAN": 0.115, "PBEsol": 0.12, "LAK": 0.111}, "added_as_percent_of_the_clean": {"r²SCAN": 14, "PBEsol": 16, "LAK": 13}, "agreement": "All 3 methods with a value have it raise the resistance, by 13% to 16%.", "in_r²SCAN": {"guest's_neighbours_within_1.25_times_its_shortest_bonds_A": {"Ag": [2.73, 2.73], "Mo": [2.8, 2.85, 2.91, 2.93, 3.01, 3.06, 3.1, 3.18, 3.24, 3.25]}, "widening_over_the_clean_boundary_A": 0.03, "grains'_slide_from_the_start_A": 0.08, "largest_change_in_a_distance_under_3.5_A_from_the_start_A": 0.25, "guest's_Bader_charge_e": -0.33}, "notes_on_the_results": {"doubts": ["In r²SCAN and PBEsol and LAK this cell or the clean one lacks the second, refined self-consistent run, so their difference is less sure.", "In the transmission's longer slab r²SCAN leaves a force of 0.11 eV/Å on a relaxed atom."]}}], "the_boundary": {"about": "In r²SCAN, for the clean boundary in the periodic bicrystal. A bond joins atoms within 3.8 Å. An atom is disturbed if its neighbours lie, as a root mean square, over a tenth of the shortest bond from their places in either grain.", "lattice_constants_A": [3.151, 3.151, 3.151], "energy_J_m2": 1.931, "excess_volume_A3_per_A2": 0.25, "repeat's_area_A2": 25.3, "the_boundary's_plane_is": "a glide plane", "disturbed_atoms_per_nm2": 31.6, "net_bonds_missing_per_nm2": 7.9, "shortest_distances_A": {"bicrystal": {"Mo–Mo": 2.49}, "bulk": {"Mo–Mo": 2.73}}}, "structure_at_3.95_guests_per_nm2": {"guest's_place_among_the_atoms_between_counted_from_0": 13, "repeat_in_the_plane_A": [[2.7287, 0.0, 0.0], [0.9096, 9.2756, 0.0]], "lower_crystal": {"fills_the_heights_below_A": 3.214, "vectors_A": [[2.7287, 0.0, 0.0], [0.9096, 9.2756, 0.0], [-0.9096, 2.4973, 0.6179]], "atoms_A": [["Mo", 2.49, 5.714, 5.995]]}, "atoms_between_A": [["Mo", 1.587, 4.998, 3.519], ["Mo", 3.382, 7.496, 4.146], ["Mo", 1.578, 0.707, 4.758], ["Mo", 0.661, 3.205, 5.369], ["Mo", 2.49, 5.711, 5.975], ["Mo", 1.562, 8.222, 6.645], ["Mo", 2.497, 1.424, 7.229], ["Mo", 1.58, 3.925, 7.825], ["Mo", 0.657, 6.424, 8.429], ["Mo", 2.47, 8.939, 9.149], ["Mo", 0.69, 2.126, 9.649], ["Mo", 2.498, 4.659, 10.283], ["Mo", 1.433, 7.04, 10.831], ["Ag", 0.109, 0.418, 11.961], ["Mo", 1.745, 3.001, 11.992], ["Mo", 2.211, 7.435, 13.222], ["Mo", 2.939, 4.971, 13.569], ["Mo", 1.056, 2.387, 14.353], ["Mo", 2.996, 9.22, 14.931], ["Mo", 1.192, 6.687, 15.573], ["Mo", 2.041, 4.229, 16.108], ["Mo", 0.243, 1.723, 16.784], ["Mo", 2.066, 8.494, 17.388], ["Mo", 2.987, 5.99, 18.015], ["Mo", 1.139, 3.502, 18.609], ["Mo", 2.065, 1.0, 19.249], ["Mo", 1.15, 7.779, 19.861], ["Mo", 2.064, 5.279, 20.481], ["Mo", 2.968, 2.789, 21.088], ["Mo", 1.166, 0.295, 21.713]], "upper_crystal": {"fills_the_heights_above_A": 22.02, "vectors_A": [[-2.7287, 0.0, 0.0], [-0.9096, -9.2756, 0.0], [0.9096, -2.4973, 0.6179]], "atoms_A": [["Mo", 1.162, 3.509, 18.621]]}}, "run_times": ["r²SCAN relaxation between two leads, in our DFT code (52 atoms): 11 s on one H200.", "r²SCAN relaxation of a bicrystal and its third vector, in our DFT code, 2 runs (160 atoms): 113 to 276 s each on 32 vCPUs (AMD EPYC, Intel Xeon).", "r²SCAN relaxation between two leads, in our DFT code, 2 runs (52 to 208 atoms): 171 to 543 s each on 32 vCPUs (AMD EPYC, Intel Xeon).", "r²SCAN transmission in our DFT code (312 atoms): 613 s on one H100.", "PBEsol transmission in our DFT code, 2 runs (78 to 312 atoms): 80 to 536 s each on one H100.", "LAK transmission in our DFT code (312 atoms): 828 s on one H100.", "r²SCAN transmission in our DFT code, 2 runs (78 atoms): 865 to 1,476 s each on 32 vCPUs (AMD EPYC, AMD EPYC 9755).", "LAK transmission in our DFT code, 2 runs (78 atoms): 1,971 to 2,361 s each on 32 vCPUs (AMD EPYC 9755, Intel Xeon).", "r²SCAN relaxation of a bicrystal and its third vector, in our DFT code, 2 runs (40 atoms): 51 to 200 s each on 16 vCPUs (Intel Xeon).", "PBEsol transmission in our DFT code (78 atoms): 1,014 s on 32 vCPUs (AMD EPYC)."]}